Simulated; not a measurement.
{"formula": "Sr3Fe2O4Cl2", "space_group": "I4/mmm", "property": "dielectric response", "method": {"name": "r²SCAN+U (U = 2.5 eV on Fe) finite displacements for the vibrations and the Born charges, by forces and Berry phases, and HSE06 perturbation theory for the electronic permittivity, at 0 K, in its magnetic order and averaged over that order's domains", "program": "dft", "known_error": "In our tests of this method on magnetic insulators in which HSE06 gave a value, most of them with a U, the electronic permittivity was typically 5% from the measured one (12 crystals, whose mean errors reached 10%), and the static one typically 7% (15, many measured at room temperature, whose mean errors reached 21%)."}, "notes": ["The indices and the reflectance, at normal incidence, hold well below the gap and above the vibrations, and the polarisability is by Clausius and Mossotti's relation. A single permittivity is a mean over directions, and the single index and the reflectance follow from the mean electronic permittivity. The principal indices are listed lowest first, and the birefringence is their spread.", "Tensors have x along a and y in the plane of a and b, and a Born tensor is that of the atom at its site's listed position, with a row for each direction of the field. An element's sites are numbered in the structure's order.", "The listed frequencies are harmonic, at Γ and transverse, with each degenerate set given once. Stability away from Γ wasn't calculated.", "The remaining notes are on the crystal's structure and ground state.", "In our tests on oxides, the gap in r²SCAN with a U missed measured ones by 0.5 eV on average, and was about as often too wide as too narrow.", "r²SCAN+U can choose the wrong magnetic order, or give one to a crystal that really has none."], "caution": "Some of these results are doubtful; see the notes after them.", "structure": {"cell": {"a": 4.023, "c": 22.652}, "sites": [["Sr", "2a", 0, 0, 0], ["Sr", "4e", 0, 0, 0.1516], ["Fe", "4e", 0, 0, 0.4265], ["O", "8g", 0, 0.5, 0.0774], ["Cl", "4e", 0, 0, 0.2955]], "relaxed_in": "r²SCAN+U (U = 2.5 eV on Fe)", "starting_structure": "a calculated one from the Materials Project"}, "values": {"static_permittivity": 12.5, "electronic_permittivity": 3.93, "ionic_permittivity": 8.55, "refractive_index": 1.98, "principal_refractive_indices": [1.965, 1.965, 2.019], "birefringence": 0.054, "reflectance_below_the_gap": 0.109, "electronic_polarisability_Å3_per_formula_unit": 21.6, "static_permittivity_tensor": [[12.4, 0, 0], [0, 12.4, 0], [0, 0, 12.7]], "electronic_permittivity_tensor": [[3.86, 0, 0], [0, 3.86, 0], [0, 0, 4.08]], "born_charges_e": [{"site": "Sr1", "mean": 2.31, "tensor": [[2.43, 0, 0], [0, 2.43, 0], [0, 0, 2.06]]}, {"site": "Sr2", "mean": 2.55, "tensor": [[2.4, 0, 0], [0, 2.4, 0], [0, 0, 2.84]]}, {"site": "Fe", "mean": 2.29, "tensor": [[2.94, 0, 0], [0, 2.94, 0], [0, 0, 0.99]]}, {"site": "O", "mean": -2.28, "tensor": [[-3.16, 0, 0], [0, -2.15, 0], [0, 0, -1.52]]}, {"site": "Cl", "mean": -1.43, "tensor": [[-1.24, 0, 0], [0, -1.24, 0], [0, 0, -1.82]]}], "infrared_active_frequencies_cm-1": [88, 134, 138, 165, 173, 210, 292, 339, 521], "permittivity_that_each_adds": [0.3, 2.3, 0.63, 0.09, 1.44, 0.08, 2.79, 0.39, 0.51], "other_optical_frequencies_cm-1": [69, 109, 150, 165, 171, 175, 208, 218, 300, 390, 519], "highest_polar_longitudinal_frequency_cm-1": 601}, "ground_state": {"method": "r²SCAN+U", "program": "dft", "energy_above_hull_meV_per_atom": 41, "magnetic_order": "antiferromagnetic"}, "notes_on_the_results": {"notes": ["Those differ slightly, which adds to the error of any difference between the runs, and can by itself fail a check.", "Perturbation theory here doesn't take r²SCAN with spin, so the electronic permittivity is HSE06's, on the same structure. The field's k-mesh was a little too coarse. So HSE06's response is corrected by half of the change that PBEsol+U shows from that mesh to a converged one, since HSE06's electronic permittivity changed by about that share in our tests. Uncorrected, the mean electronic permittivity is 3.90.", "Of the 8.55 that the ions add to the mean permittivity, 2.79 comes from the vibration at 292 cm⁻¹ (kinetic energy 77% O and 23% Fe), 2.30 from that at 134 cm⁻¹ (67% Cl and 31% Sr) and 1.44 from that at 173 cm⁻¹ (47% Sr, 38% Fe and 14% O). The lowest vibration that adds 0.1 or more is at 88 cm⁻¹ (60% Sr and 30% Cl), and adds 0.30. The polar vibrations' mean frequency, weighted by what each adds and taken over inverse squares, is 171 cm⁻¹.", "The lowest optical vibration's kinetic energy is 66% Sr and 16% Fe, and the highest one's 93% O.", "The structure's symmetry forbids piezoelectricity.", "For comparison, the crystal was relaxed again and calculated wholly in PBEsol, with a U of 3.5 eV on Fe. Its volume there is 2.5% smaller. Its gap on the k-mesh is then 2.33 eV. That gives a mean electronic permittivity of 4.56 and a static one of 14.0, with the lowest vibration at 68 cm⁻¹. That relaxation, and any run in PBEsol with phonons or Berry phases, count in this record's times, but not in its values.", "The remaining notes are on the crystal's structure and ground state.", "The lowest calculated mixture of competing phases rests on the fitted energy of Fe, with which that metal's compounds are usually off by 0.1 eV for each of its atoms, and seldom by over 0.3. Alloys and other metal-rich compounds of Fe are left out in r²SCAN+U, and one of them might lower the mixture."]}, "run_times": {"this_property": ["r²SCAN+U finite-difference Γ-point phonons with their ground state (22 atoms, 36 k-points, spin-polarised): 5.5 min on 16 vCPUs (AMD EPYC).", "r²SCAN+U single point with Berry-phase polarisation, 15 runs (22 atoms, 4×4×4 k-mesh, spin-polarised): 17 to 42 s each on 16 vCPUs (AMD EPYC), summing to 6.8 min.", "HSE06 single point (22 atoms, 9 k-points, spin-polarised): 2.0 min on 16 vCPUs (AMD EPYC).", "HSE06 DFPT permittivity and Born charges with their ground state (22 atoms, 9 k-points, spin-polarised): 13 min on 32 vCPUs (AMD EPYC).", "PBEsol+U single point, 7 runs (22 atoms, spin-polarised): from 9 s (20 k-points, light settings) to 26 s (100 k-points) on 4 vCPUs (AMD EPYC), summing to 1.8 min.", "PBEsol+U single point (22 atoms, 100 k-points, spin-polarised): 15 s on 16 vCPUs (AMD EPYC).", "PBEsol+U search for the lowest filling of the orbitals, 3 runs (22 atoms, 9 k-points, spin-polarised, light settings): 7 to 30 s each on 4 vCPUs (AMD EPYC), summing to 44 s.", "PBEsol+U single point with band energies, 6 runs (22 atoms, 100 k-points, spin-polarised): from 14 s (bands at 7 k-points) to 26 s (bands at 42 k-points) on 16 vCPUs (AMD EPYC), summing to 2.0 min.", "PBEsol+U DFPT permittivity and Born charges with their ground state (22 atoms, 9 k-points, spin-polarised): 51 s on 16 vCPUs (AMD EPYC).", "PBEsol+U DFPT permittivity and Born charges with their ground state (22 atoms, 48 k-points, further k-points of its own for the field's response, spin-polarised): 55 s on 16 vCPUs (AMD EPYC).", "PBEsol+U relaxation (22 atoms, 36 k-points, spin-polarised, 6 steps): 16 s on 16 vCPUs (AMD EPYC).", "PBEsol+U DFPT Γ-point phonons, permittivity and Born charges with their ground state (22 atoms, 48 k-points, further k-points of its own for the field's response, spin-polarised): 2.5 min on 16 vCPUs (AMD EPYC).", "Together these used 13 vCPU-hours."]}}